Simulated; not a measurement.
{"formula": "MgPd6Sn", "space_group": "P4/mmm", "property": "plasma frequency and Fermi velocity", "method": {"name": "r²SCAN", "program": "The DFT code and BoltzTraP2 26.3.1", "known_error": "In our tests on 28 metals, its plasma frequencies missed the measured ones by 13% in the median and were mostly too high, most of all in the magnets Fe and FeSn, at 1.7 and 2.6 times the measured."}, "notes": ["BoltzTraP2 interpolated the bands from 1035 irreducible k-points. The sums over the Fermi surface are at 300 K, without spin–orbit coupling. The plasma frequency is Drude's, unscreened. All electrons are taken to have one mean free path λ, which isn't calculated. Correlations that make electrons heavier are left out."], "values": {"plasma_frequency_eV": 4.51, "rms_fermi_velocity_1e5_m_per_s": 4.12, "resistivity_times_mean_free_path_1e-16_ohm_m2": 11.7, "lowest_plasma_frequency_eV": 4.44, "highest_plasma_frequency_eV": 4.63, "resistivity_times_mean_free_path_along_best_axis_1e-16_ohm_m2": 11.7, "resistivity_times_mean_free_path_along_worst_axis_1e-16_ohm_m2": 11.7}, "structure": {"cell": {"a": 5.595, "c": 3.992}, "sites": [["Mg", "1a", 0, 0, 0], ["Pd", "2f", 0, 0.5, 0], ["Pd", "4k", 0.2495, 0.2495, 0.5], ["Sn", "1c", 0.5, 0.5, 0]], "relaxed_in": "r²SCAN", "starting_structure": "a calculated one from the Alexandria database"}, "ground_state": {"method": "r²SCAN", "program": "dft", "energy_above_hull_meV_per_atom": 5, "magnetic_order": "none"}, "notes_on_the_results": {"notes": ["The plasma frequency is 4.44 eV in the ab plane and 4.63 along c, with a root mean square of 4.51. On their own k-mesh, these sums have 0.71 states per eV and atom at the Fermi level."]}, "run_times": {"this_property": ["r²SCAN single point with band energies, 2 runs (8 atoms, 350 k-points): 17 s (bands at 70 k-points) and 29 s (bands at 165 k-points) on 4 vCPUs (AMD EPYC).", "r²SCAN single point with band energies, 5 runs (8 atoms, 350 k-points): from 10 s (bands at 415 k-points) to 17 s (bands at 1,035 k-points) on 16 vCPUs (AMD EPYC), summing to 66 s.", "BoltzTraP2, band interpolation and Boltzmann transport, 4 runs (8 atoms, 7 bands): from 8 s (70 irreducible k-points) to 16 s (1,035 irreducible k-points) on 4 vCPUs (Intel Xeon), summing to 46 s.", "Together these used 24 vCPU-minutes."]}}